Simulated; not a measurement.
{"formula": "Sc5TiCu6", "space_group": "Immm", "property": "vacancy", "of": {"defect": "Cu vacancy", "site": ["Cu", "8l", 0, 0.2724, 0.1583], "charge": 0}, "method": {"name": "r²SCAN supercell, relaxed in a fixed cell", "program": "dft", "known_error": "In 25 pure metals the vacancy's energy was 0.3 eV from the measured one on average and up to 1.1 eV off; no alloy or metallic compound was checked, and of magnetic compounds only two oxides, whose O vacancies were 0.3 and 0.9 eV too high."}, "notes": ["It is in a supercell of 60 atoms that repeats every 10.1 Å.", "In the compound the chemical potential of Cu is at most its element's, and wherever it is lower, the vacancy costs less by as much.", "An element's sites are numbered in the order in which the structure lists them."], "structure": {"cell": {"a": 4.53, "b": 6.439, "c": 13.563}, "sites": [["Sc", "2a", 0, 0, 0], ["Sc", "4i", 0, 0, 0.3258], ["Sc", "4j", 0.5, 0, 0.1621], ["Ti", "2d", 0.5, 0, 0.5], ["Cu", "4h", 0, 0.2153, 0.5], ["Cu", "8l", 0, 0.2724, 0.1583]], "relaxed_in": "r²SCAN", "starting_structure": "a calculated one from the Alexandria database"}, "values": {"formation_energy_with_its_atom_put_in_its_element_eV": 1.16, "the_same_with_no_atom_moved_eV": 1.33, "element_as": "fcc Cu (space group Fm-3m)", "change_of_net_moment_muB": 0.0}, "ground_state": {"method": "r²SCAN", "program": "dft", "energy_above_hull_meV_per_atom": 25, "magnetic_order": "none"}, "notes_on_the_results": {"notes": ["Of the sites that DFT relaxed, the cheapest is Cu2.", "Relaxing moves the nearest atoms: 1 Ti by 0.01 Å inwards; 7 Sc by between 0.18 Å inwards and 0.06 Å outwards; 1 Cu by 0.17 Å outwards.", "One Sc lies 6.9 Å away, about as far as the supercell reaches, yet its bond to one Cu, which is 5.4 Å from the defect, goes from 2.86 to 2.99 Å. So the distortion may be that of the defect and its copies together, and a lone one's may differ. A learned potential (PET-OMat) gave DFT its first guesses, and found no other low minimum by pushing the atoms around this vacancy. Also relaxed: Cu1, 0.29 eV higher (its largest move is Sc's 0.16 Å). That comparison is only on the relaxation's coarser k-points."]}, "run_times": {"this_property": ["The learned potential PET-OMat, relaxations of a supercell with a vacancy (59 atoms, 2 defect positions): 23 s on 16 vCPUs (AMD EPYC).", "r²SCAN relaxation in a fixed cell, 3 runs (18 k-points): from 56 s (59 atoms, 4 steps) to 2.0 min (60 atoms, 4 steps) on 16 vCPUs (Intel Xeon), summing to 4.7 min.", "r²SCAN single point, 8 runs: from 21 s (12 atoms, 720 k-points) to 11 min (59 atoms, 18 k-points, spin-polarised) on 16 vCPUs (Intel Xeon), summing to 47 min.", "r²SCAN single point (12 atoms, 90 k-points): 26 s on 4 vCPUs (Intel Xeon).", "Together these used 14 vCPU-hours.", "Its runs, timed or not, include those on the perfect crystal, but not any shared ones behind its element's energy."]}}